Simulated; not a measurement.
{"formula": "KCaCrF6", "space_group": "P-31c", "property": "Bader charges", "method": {"name": "r²SCAN+U (U = 1 eV on Cr), with Bader's analysis of the density", "program": "our DFT code", "known_error": "In our tests on over 100 crystals, our DFT code's and VASP's mean charges of an element differed by 0.01 e in the median, and by about 0.3 e at most, in perchlorates, where our DFT code's match a calculation with all the electrons."}, "notes": ["A Bader charge is not an oxidation state: in a salt it's usually smaller, and in an alloy it also counts how the atoms share the space.", "Our own script averages the atoms' charges, and gives any maximum of the density on a bond between two like atoms of a non-metal or metalloid to those atoms.", "The remaining notes are on the crystal's structure and ground state.", "In our tests on five chlorides and bromides, the gap in r²SCAN with a U was up to 1.5 eV too narrow. We have tested no fluoride, whose gap may be several eV too narrow.", "r²SCAN+U can choose the wrong magnetic order, or give one to a crystal that really has none."], "caution": "The crystal's structure or ground state is in some doubt; see the notes after the results.", "structure": {"cell": {"a": 5.657, "c": 10.753}, "sites": [["K", "2b", 0, 0, 0], ["Ca", "2c", "1/3", "2/3", 0.25], ["Cr", "2d", "2/3", "1/3", 0.25], ["F", "12i", 0.0443, 0.3929, 0.6503]], "relaxed_in": "r²SCAN+U (U = 1 eV on Cr)", "starting_structure": "a calculated one from the Alexandria database"}, "values": {"mean_charges_e": {"K": 0.92, "Ca": 1.69, "Cr": 2.05, "F": -0.78}, "mean_basin_volumes_Å3": {"K": 20.7, "Ca": 12.2, "Cr": 7.5, "F": 17.2}}, "ground_state": {"method": "r²SCAN+U", "program": "our DFT code", "energy_above_hull_meV_per_atom": 37, "magnetic_order": "ferromagnetic", "kind_of_order_is_decided_in_this_method": false}, "notes_on_the_results": {"notes": ["The basins leave out 4% of the cell, where the density is under 0.001 electrons per bohr³.", "The remaining notes are on the crystal's structure and ground state.", "The magnetic order is undecided, since the lowest states are too close to rank with confidence."]}, "run_times": {"this_property": ["Our DFT code, r²SCAN+U single point with Bader charges (18 atoms, 196 k-points, spin-polarised): 13 s on 16 vCPUs (AMD EPYC)."]}}